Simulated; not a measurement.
{"formula": "MnPaGe2O8", "space_group": "I-4m2", "property": "orbital make-up of the electronic states", "method": {"name": "r²SCAN+U (U = 1.7 eV on Mn), with Löwdin's projections of the states", "program": "our DFT code", "known_error": "In our tests on eleven compounds of Cr to Ni, VASP's U, which acts on other orbitals than our DFT code's, gave the d states 1 to 9 points more of the valence edge, in one made the lowest empty state another band's, and moved the d states' centre up by up to 0.4 eV and the anion's p down by up to 0.6 in the five where those were compared, while another choice of orbitals often changes a share by 10 to 60% of itself."}, "notes": ["Our DFT code projects the states on free atoms' orbitals, made orthogonal by Löwdin's method, and our own script averages over energy, so counts and shares are approximate.", "A shell's centre is the mean energy of the middle 80% of its filled states, over all its element's atoms, and its marks are the means around their 10% and 90% points. Its count includes its share of the bonds, so a formally empty shell has one too.", "What a shell has below the lowest energy that is counted, as in the 2s bands of N, O and F, is left out, so its count can be short.", "Energies are from the Fermi level, and states are counted down to −12 eV, or −17 for Ge 4s. A shell may have gaps between its marks, so its centre is a mean and needn't be a level. Weight in a distant band can pull a mark far out, and the centre too.", "The U lowers the filled states of the shell that it acts on and raises the empty ones, so these figures depend on its size.", "In reality the 5f states of Pa are much changed by spin–orbit coupling and by correlation, which are left out, so their figures are only a rough guide.", "Densities of states are of both spins, and are converged to about 5%, except beside narrow peaks and in dips. Those at the Fermi level are averaged over about 0.1 eV, so beside a steep edge they take in its tail.", "The rest of the states lies in shells that aren't named, such as most elements' outer s, or in no orbital, as between the atoms. Most metals' empty p shells aren't projected on, so their neighbours' counts and shares take in part of that weight.", "The d shell of Pa is wide enough to take in part of the neighbours' states, so its weight in the filled states and at the Fermi level can be too high.", "The remaining notes are on the crystal's structure and ground state.", "Few compounds of Pa have been made, so a missing competing phase is likelier than usual.", "r²SCAN+U can choose the wrong magnetic order, or give one to a crystal that really has none."], "caution": "Some of these results are doubtful; see the notes after them.", "values": {"filled_shells": {"Mn 3d": {"electrons_per_atom": 4.9, "centre_eV": -3.17, "lower_mark_eV": -4.6, "upper_mark_eV": -0.8}, "Pa 6d": {"electrons_per_atom": 1.6, "centre_eV": -3.39, "lower_mark_eV": -5.8, "upper_mark_eV": -1.5}, "Pa 5f": {"electrons_per_atom": 1.4, "centre_eV": -2.11, "lower_mark_eV": -4.5, "upper_mark_eV": -0.7}, "Ge 4s": {"electrons_per_atom": 0.6, "centre_eV": -7.0, "lower_mark_eV": -11.8, "upper_mark_eV": -4.6}, "Ge 4p": {"electrons_per_atom": 0.9, "centre_eV": -3.89, "lower_mark_eV": -5.1, "upper_mark_eV": -1.8}, "O 2p": {"electrons_per_atom": 4.9, "centre_eV": -2.22, "lower_mark_eV": -5.2, "upper_mark_eV": -0.5}}, "states_at_the_fermi_level_per_eV_per_atom": 0.047, "mean_states_per_eV_per_atom_in_ranges_from_the_fermi_level": {"−1.5 to 0 eV": 1.03, "−0.3 to 0 eV": 0.57, "0 to 0.3 eV": null, "0 to 1.5 eV": 0.056}, "shares_at_the_fermi_level_percent": {"O 2p": 89, "Mn 3d": 4, "Pa 5f": 2, "the rest": 5}, "states_at_the_fermi_level_per_eV_per_atom_of_its_element": {"Mn 3d": 0.021, "Pa 6d": 0.001, "Pa 5f": 0.011, "Ge 4s": 0.0, "Ge 4p": 0.001, "O 2p": 0.063}}, "structure": {"cell": {"a": 6.697, "c": 6.538}, "sites": [["Mn", "2a", 0, 0, 0], ["Pa", "2c", 0, 0.5, 0.25], ["Ge", "2b", 0, 0, 0.5], ["Ge", "2d", 0, 0.5, 0.75], ["O", "8i", 0.1895, 0, 0.6791], ["O", "8i", 0.3043, 0, 0.0658]], "relaxed_in": "r²SCAN+U (U = 1.7 eV on Mn)", "starting_structure": "a calculated one from the Alexandria database"}, "ground_state": {"method": "r²SCAN+U", "program": "our DFT code", "energy_above_hull_meV_per_atom": 160, "magnetic_order": "ferromagnetic"}, "notes_on_the_results": {"notes": ["No mean is given from 0 to 0.3 eV, since so many states lie near the range's far end that the table's steps of 0.05 eV, with a slight error in the Fermi level, could change it by over a tenth.", "Averaged over about 0.1 eV, the curve that gives the ranges' means has 0.225 at its own Fermi level, so the figures at the Fermi level depend much on how the states are smeared and sampled.", "Within 1.5 eV of the Fermi level the density of states, per eV and atom and averaged over about 0.1 eV, is highest (1.41) at −1.20 eV. It stays above half of that from −1.48 to −0.28 eV. Within 1.5 eV of the Fermi level it is lowest (0.004) at the upper end of that range.", "The remaining notes are on the crystal's structure and ground state.", "The Mn ions lie on a symmetry axis and, by a rough count from the net moment, may have their d level partly filled, and no run started from a Jahn–Teller distortion that alternates from ion to ion. So r²SCAN+U could have missed a gap that needs such a distortion, or an order of the orbitals or charges.", "The electrons with a U may settle in several states, and this is the lowest that a search found in this cell.", "The crystal comes out as a metal with its U, which suits insulators: a U favours moments, and an order of charges or orbitals that would open a gap can be missed.", "r²SCAN+U can leave a compound of trivalent Mn without a gap, and in another magnetic order, where the real one is an insulating antiferromagnet."]}, "run_times": {"this_property": ["Our DFT code, r²SCAN+U single point with density of states (12 atoms, 8×8×8 k-mesh, 14×14×14 k-mesh for the density of states, spin-polarised): 2.4 min on 16 vCPUs (Intel Xeon)."]}}